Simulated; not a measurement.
{"step": "H2O* + Cl* → HCl* + OH*", "face": "CoSi₂(111)", "about": "Part of a network of reactions for the thermal atomic layer deposition of CoSi2 on itself. The slab was cut from the crystal at rev-vdW-DF2's lattice (a = 5.349 Å), and is 10.7 Å thick, with its lowest 50% of atoms held and Si outermost. In rev-vdW-DF2 it had the lowest surface energy of 18 endings of 9 low-index faces that aren't polar, each in its smallest cell, at chemical potentials midway between those of the film's equilibria with its two neighbouring solids. In rev-vdW-DF2's tests of this slab with Cl, CO and an adatom, a finer k-mesh than the energies' moved an energy of adsorption by up to 0.02 eV (1.6%), a wider cell (where the site was the same) by 0.01 eV (1.2%), and more held layers by 0.09 eV (7.5%), where the percentages are of those energies' mean size.", "method": "Plane-wave PAW DFT in our DFT code. rev-vdW-DF2 made the structures and vibrations, from starts that learned potentials proposed, and r²SCAN+rVV10, optB88-vdW and RPBE are single points on those structures. optB88-vdW is close kin to rev-vdW-DF2, so their agreement shows little, and RPBE has no dispersion, so it binds large fragments too weakly. A star marks what is adsorbed. Each fragment is alone in its cell on a clean face, where a film that grows is crowded and rough. Energies are electronic, with no zero-point energy unless they say so. The slab is Co36Si72, with its lowest 54 atoms held, in a cell of 1.12 nm² by 27.5 Å, with a dipole correction. Its k-mesh is 2×2 shifted for structures and 3×3 shifted for energies, which are extrapolated from a Gaussian smearing of 0.2 eV. Each energy had a search for lower electronic states. rev-vdW-DF2's also tested for a magnet, and the other methods have spin only where it found one. Wavenumbers are with the slab held still, so by the reduced mass the stretch of a bond to one of its atoms is too low, by up to about half where that atom is much the lighter. Reactants and products are each at their lowest found, and apart, from runs that aren't among those timed here. Atoms count as bonded within 1.22 times the sum of their covalent radii plus 0.1 Å, and hollows of different stacking aren't told apart.", "search": "The learned potential PET-MAD began 18 scans and 40 guesses with the bonds half made, and refined the lowest, which it also tried at 24 other places. Another learned potential climbed from 32 copies of the lowest tops. DFT tried 2 of the lowest paths, and a lower one may exist. Moves between sites and conformers are taken to be faster than the step. One calculator jumped between all these structures, which is the likely cause of any warning on its trajectory's energy.", "known_errors": ["Against 15 barriers of small molecules on Ru, Rh, Ir and NiAl, derived from measurements (three are those of functionals that match molecular beams, one of them RPBE), the mean absolute error was 0.41 eV (46% of the mean size) in rev-vdW-DF2, 0.50 (55%) in r²SCAN+rVV10, 0.35 (39%) in optB88-vdW and 0.16 (18%) in RPBE. On average rev-vdW-DF2 put the 7 from the gas 0.56 eV (77%) too low, the 5 splittings on the surface 0.29 eV (31%) too low and the 3 recombinations 0.28 eV (22%) too high. In rev-vdW-DF2, 29 differences between them of over 0.2 eV (0.87 on average) were 58% off, and 86% had the right sign. So rev-vdW-DF2 missed our pass mark (0.2 eV and 25%, with differences under 50% off and 85% right in sign). RPBE met it. Trends between faces are barely tested. No measured case had a halogen, a precursor or a large ligand, or was on Mo or a silicide.", "A random 162 steps were searched again on PET-MAD alone, about three times as hard and from another seed. In rev-vdW-DF2 its top was over 0.1 eV lower (about 14% of a typical barrier) in 24, and that much higher in 11. Only 10 of the lower ones were converged saddles that lead to the products, and those were at most 0.5 eV lower.", "As a test of the program alone, VASP made r²SCAN+rVV10 single points on the same structures for 1099 steps of smaller fragments without spin. Its barriers differed from our DFT code's by a mean 0.004 eV (0.6% of their mean size), and by at most 0.03."], "outcome": "In DFT a rough band between a minimum of the reactants and one of the products showed no saddle above both, so the top is the highest minimum on it.", "top_above_the_reactants_eV": {"rev-vdW-DF2": 0.2, "r²SCAN+rVV10": 0.36, "optB88-vdW": 0.11, "RPBE": 0.13, "range": "0.25 eV, 125% of their mean size (0.25 eV without RPBE)"}, "reaction_energy_eV": {"rev-vdW-DF2": 0.36, "r²SCAN+rVV10": 0.51, "optB88-vdW": 0.27, "RPBE": 0.18, "range": "0.33 eV, 100% of their mean size (0.24 eV without RPBE)", "signs": "agree"}, "rates": {"about": "By transition-state theory, at kT/h over the highest in free energy of the top and the two sides, with no tunnelling, diffusion or count of equivalent paths. Where two fragments meet, a constant is per site, and is to be multiplied by both coverages. The adsorbate's atoms vibrate harmonically on a rigid slab, with imaginary modes and those under 50 cm⁻¹ raised to that, which understates the entropy of what is loosely bound.", "°C": [200, 300, 400], "forward": {"rev-vdW-DF2_zero_point_change_to_the_top_eV": -0.09, "rev-vdW-DF2_prefactor_over_the_top_at_300_°C_per_s": "2.0e+13", "log10_rate_constant_per_s": {"rev-vdW-DF2": [11.5, 12.1, 12.5], "r²SCAN+rVV10": [9.9, 10.8, 11.4], "optB88-vdW": [12.5, 12.9, 13.1], "RPBE": [12.8, 12.9, 13.1], "range": [2.9, 2.1, 1.7], "range_without_RPBE": [2.6, 2.1, 1.7]}}, "backward": {"rev-vdW-DF2_zero_point_change_to_the_top_eV": 0.04, "rev-vdW-DF2_prefactor_over_the_top_at_300_°C_per_s": "1.7e+12", "log10_rate_constant_per_s": {"rev-vdW-DF2": [13.0, 13.1, 13.1], "r²SCAN+rVV10": [13.0, 13.1, 13.1], "optB88-vdW": [13.0, 13.1, 13.1], "RPBE": [12.4, 12.4, 12.4], "range": [0.6, 0.7, 0.7], "range_without_RPBE": [0.0, 0.0, 0.0]}}}, "in_rev-vdW-DF2": {"apart": {"H2O*": "O to 1 Si", "Cl*": "Cl to 1 Co and 1 Si", "HCl*": "no bond to the slab", "OH*": "O to 1 Si"}, "along_the_path": {"before": {"eV_against_the_top_on_the_structures_mesh": -0.4, "parting_O1–H3_Å": 1.01, "forming_H3–Cl4_Å": 2.13, "bonded": "O to 1 Si; Cl to 1 Si"}, "top": {"eV_against_the_top_on_the_structures_mesh": 0.0, "parting_O1–H3_Å": 1.71, "forming_H3–Cl4_Å": 1.34, "bonded": "O to 1 Si"}, "after": {"eV_against_the_top_on_the_structures_mesh": 0.0, "parting_O1–H3_Å": 1.71, "forming_H3–Cl4_Å": 1.34, "bonded": "O to 1 Si"}}, "at_the_top": {"bonds_to_the_slab_Å": {"O1–Si(s)": [1.7]}, "own_bonds_Å": {"O1–H2": 0.97, "H3–Cl4": 1.34}, "bader_charge_e": -0.8, "bader_charges_e": {"O1": -1.36, "H2": 0.57, "H3": 0.38, "Cl4": -0.4}, "work_function_eV": {"clean": 5.15, "with_it": 5.16}, "largest_move_of_a_slab_atom_Å": 0.09, "wavenumbers_cm-1": "21 44 78 109 189 194 548 570 683 889 2234 3648", "structure_Å": "O1 0.00 0.00 1.75; H2 -0.78 -0.32 2.24; H3 0.85 1.29 2.49; Cl4 1.53 2.33 2.97; Si(s) -0.11 -0.09 0.05"}}, "notes": ["In rev-vdW-DF2, r²SCAN+rVV10, optB88-vdW, RPBE the top lies below the reactants or the products, so the barrier is only the rise to the higher of those."], "notes_on_the_results": {"doubts": ["The minimum just before the top, with the reactants side by side, lies 0.23 eV below them apart, so the barrier from there is that much higher."]}, "run_times": ["a search for a fragment's poses with the learned potential PET-MAD (111 atoms): 383 s on 16 vCPUs (AMD EPYC).", "a search for a step's saddles with the learned potential PET-MAD (112 atoms): 1,228 s on 16 vCPUs (AMD EPYC).", "rev-vdW-DF2 search for a saddle and its ends in our DFT code, with the learned potential PET-MAD choosing the steps, 2 runs (112 atoms): 378 to 1,086 s each on 16 vCPUs (AMD EPYC).", "rev-vdW-DF2 relaxation of a slab in our DFT code (108 atoms): 32 s on 16 vCPUs (AMD EPYC).", "rev-vdW-DF2 single point on a slab in our DFT code, with a search for lower electronic states, 3 runs (108 to 112 atoms): 19 to 342 s each on 16 vCPUs (AMD EPYC).", "r²SCAN+rVV10 single point on a slab in our DFT code, with a search for lower electronic states, 2 runs (108 to 112 atoms): 115 to 228 s each on 16 vCPUs (AMD EPYC).", "optB88-vdW single point on a slab in our DFT code, with a search for lower electronic states, 2 runs (108 to 112 atoms): 45 to 78 s each on 16 vCPUs (AMD EPYC).", "RPBE single point on a slab in our DFT code, with a search for lower electronic states, 2 runs (108 to 112 atoms): 34 to 57 s each on 16 vCPUs (AMD EPYC).", "searches for saddles and their ends with a learned potential, and not DFT (112 atoms): 10 s on one shared H100.", "rev-vdW-DF2 force constants of an adsorbate by finite differences in our DFT code (112 atoms): 567 s on 16 vCPUs (AMD EPYC)."]}